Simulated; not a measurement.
{"formula": "V6O13", "space_group": "C2/m", "property": "the elastic constants, and the bulk, shear and Young's moduli", "method": {"name": "small strains, starting from the crystal as relaxed in vdW-DF3-opt2", "program": "VASP 6.6.1", "run_in": "vdW-DF3-opt2", "as_run": ["VASP strained the relaxed crystal, in vdW-DF3-opt2."], "in_general": "The cell is strained slightly along each independent direction, its atoms are relaxed, and the elastic constants are read from the stresses, in the ground state's own method and magnetic order. The moduli are Hill's means for a dense polycrystal at 0 K. They say how a perfect crystal gives at first, and nothing of when it yields or breaks. Our DFT code, VASP or ABINIT gives the forces and stresses, and our own scripts fit the constants to them. Outside our DFT code they also relax the atoms, and they correct VASP's stress for its cutoff.", "caveats": ["The ground state's runs didn't search the filling of the open d or f shell, so a state of lower energy, perhaps with a gap, may have been missed."]}, "notes": ["VASP strained the relaxed crystal, in vdW-DF3-opt2."], "caution": "Some of these results are doubtful; see the notes after them.", "structure": {"cell": {"a": 11.867, "b": 3.665, "c": 10.101, "beta": 100.75}, "sites": [["V", "4i", 0.0888, 0, 0.6361], ["V", "4i", 0.1468, 0, -0.0032], ["V", "4i", 0.21, 0, 0.3627], ["O", "2a", 0, 0, 0], ["O", "4i", 0.0642, 0, 0.4077], ["O", "4i", 0.1142, 0, 0.8044], ["O", "4i", 0.1768, 0, 0.1971], ["O", "4i", 0.254, 0, 0.5945], ["O", "4i", 0.3207, 0, 0.9992], ["O", "4i", 0.38, 0, 0.387]], "relaxed_in": "vdW-DF3-opt2", "starting_structure": "a measured one from the Crystallography Open Database"}, "values": {"bulk_modulus_in_GPa": null, "shear_modulus_in_GPa": null, "Young's_modulus_in_GPa": null}, "notes_on_the_results": {"notes": ["Stiffness: no reliable result. The energy jumps in a strained cell, as it does where the electrons end in another state, so the stresses give no reliable elastic constants.", "A linear fit to the stresses all the same gives, in GPa, C₁₁ = 292, C₁₂ = 166, C₁₃ = 103, C₂₂ = 357, C₂₃ = 131, C₃₃ = 295, C₄₄ = 61.8, C₅₅ = 62.4, C₆₆ = 53.2, C₁₅ = −0.1, C₂₅ = −1.0, C₃₅ = 5.1, C₄₆ = −2.2 (atoms relaxed under strains of about 2%, x along a and y in the plane of a and b). Hill's mean of those gives a bulk modulus of 191 GPa and a shear modulus of 69.7 GPa. These numbers may be far off, and don't count as results."]}, "run_times": {"this_calculation": ["The learned potential PET-OMat, finite-difference Hessian to precondition DFT's relaxation, 10 runs (38 atoms): 11 to 25 s each on 4 vCPUs (AMD EPYC), summing to 2.6 min.", "VASP, vdW-DF3-opt2 relaxation in a fixed cell for the elastic constants, 10 runs (38 atoms, 260 k-points, spin-polarised): from 3.0 h to 12 h (both of those: 5 steps) on 32 vCPUs, summing to 68 h.", "Together these used 2172 vCPU-hours."]}}